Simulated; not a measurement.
{"formula": "Rb4CaPu3O8", "space_group": "R-3m", "property": "magnetic ground state among collinear orders", "method": {"name": "r²SCAN+U (U = 1 eV on Pu)", "program": "dft", "known_error": "Our tests don't give its error for the magnetic order of a compound of Np or Pu, and it can choose the wrong order, or give one to a crystal that really has none."}, "notes": ["The moments are spins alone, and a site's is that within a sphere whose radius is about 0.4 of its atom's shortest bond.", "A label such as O1 counts that element's sites, in the structure's order.", "The values with spin–orbit coupling rest on a further run, with no atom moved and the spins started along c. All the others leave it out. A small change in an actinide's spin doesn't show that the coupling matters little.", "The polarisation is averaged over about 0.1 eV.", "The moments on plutonium are the spins alone, without the orbital moment, which opposes the spin and is usually as large or larger. The real moments on plutonium, and their order, may be quite different, or they may vanish."], "caution": "Some of these results are doubtful; see the notes after them.", "structure": {"cell": {"a": 7.165, "c": 19.487}, "sites": [["Rb", "3a", 0, 0, 0], ["Rb", "9e", 0.5, 0, 0], ["Ca", "3b", 0, 0, 0.5], ["Pu", "9d", 0.5, 0, 0.5], ["O", "6c", 0, 0, 0.2265], ["O", "18h", 0.1604, 0.8396, 0.1073]], "relaxed_in": "r²SCAN+U (U = 1 eV on Pu)", "starting_structure": "a calculated one from the Alexandria database"}, "values": {"magnetic_order": "ferromagnetic", "kind_of_order_is_decided_in_this_method": false, "net_moment_μB_per_formula_unit": 14.0, "magnetisation_T": 0.56, "site_moments_μB": {"Pu": [4.18, 4.14], "O1": -0.05, "O2": -0.05}, "spin_polarisation_at_fermi_level_percent": 100, "whole_band_gap_of_the_insulating_spin_eV": 4.28, "with_spin_orbit": {"sizes_of_spin_moments_μB": {"Pu": 3.99}, "net_spin_moment_μB_per_formula_unit": 13.55}, "without_it_on_the_same_k_points": {"sizes_of_spin_moments_μB": {"Pu": 4.16}, "net_spin_moment_μB_per_formula_unit": 14.0}, "list_of_orders": [{"order": "parallel spins", "energy_meV_per_magnetic_atom": 0}, {"order": "spins opposed in none of the Pu–Pu pairs at 3.58 Å and all at 6.82 Å", "energy_meV_per_magnetic_atom": 0.1}, {"order": "spins opposed in 1/3 of the Pu–Pu pairs at 3.58 Å and 2/3 at 6.82 Å", "energy_meV_per_magnetic_atom": 10.5}, {"order": "spins opposed in 2/3 of the Pu–Pu pairs at 3.58 Å and 1/3 at 6.82 Å", "energy_meV_per_magnetic_atom": 13.3}]}, "ground_state": {"method": "r²SCAN+U", "program": "dft", "energy_above_hull_meV_per_atom": 0}, "notes_on_the_results": {"notes": ["By their coarse meshes of k-points, the list's energies can be several meV off.", "The magnetic order is undecided, since the lowest states are too close to rank with confidence. One of them has opposed spins and no net moment, and the values are for another.", "This is the lowest state found from nine collinear starts. The list's distances and energies, per Pu, are from rougher runs with fewer k-points, on the structure relaxed from parallel spins. With the full k-points, and relaxed only where that promised a gain, the best other state lies 0.3 meV per Pu higher. The list leaves out further states, from +15.0 up.", "An order of the f orbitals strains the crystal by up to 0.2%, which is averaged out in the structure that is given.", "The electrons with a U may settle in several states, and this is the lowest that a search found in this cell. The orbitals with a U have less symmetry than the starting structure, and the atoms were free to follow.", "The ground state's Fermi level lies about 0.3 eV above a gap of about 0.4 eV, with 2 electrons between them for every 16 atoms, and about 0.4 eV below a gap of about 0.6 eV, with 1 hole between them for every 16 atoms. It is a half-metal, with its gap in the minority spin.", "The crystal comes out as a metal with its U, which suits insulators: a U favours moments, and an order of charges or orbitals that would open a gap can be missed.", "Spin–orbit coupling takes the ground state's density of states at the Fermi level from 0.28 to 0.38 per eV per atom."]}}